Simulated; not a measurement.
{"formula": "SrNi", "space_group": "Cmcm", "property": "optical response and colour of a metal", "method": {"name": "r²SCAN", "program": "dft", "known_error": "In our tests on 21 metals, its reflectance near 633 nm missed the measured one by 4 percentage points in the median, but by 19 to 28 in copper, TiN and AuAl₂, and in an earlier test by 38 in VN."}, "notes": ["The spectrum is that of independent particles, without local fields or spin–orbit coupling. The free electrons' damping isn't calculated, but taken as 0.1 eV. The transitions between bands are smeared by 0.1 eV, and their lifetimes, which would smooth peaks and dips, are left out.", "A reflectance is a flat surface's at normal incidence, and the colour is that of its mirror reflection in daylight. They and ε are means over polarisations. The film is free-standing and has that mean ε, and the sunlight is AM1.5G. The sphere is far smaller than the wavelength, and a value for a range is a mean over photon energy. The dip is the lowest clear local minimum from 390 to 750 nm, and its place is only rough.", "The lowest plasmon is taken as the first energy at which ε₁ rises through zero with an ε₂ under 2, or under 5 if that zero is sharp. The strongest peak of energy loss can lie far higher."], "structure": {"cell": {"a": 4.499, "b": 10.966, "c": 4.184}, "sites": [["Sr", "4c", 0, 0.1412, 0.25], ["Ni", "4c", 0, 0.4605, 0.25]], "relaxed_in": "r²SCAN", "starting_structure": "a calculated one, made by putting other elements into a structure from the Materials Project or the Crystallography Open Database and relaxing it with the learned potential PET-OMat"}, "values": {"unscreened_plasma_energy_of_free_electrons_eV": 3.01, "least_unscreened_plasma_energy_over_polarisations_eV": 2.44, "polarisation_of_plasmon_and_onset": "along c", "lowest_plasmon_eV": 6.28, "interband_onset_eV": null, "reflectance_percent": {"450 nm": 51, "550 nm": 47, "633 nm": 46, "650 nm": 46}, "permittivity_at_633_nm": {"ε1": 1.0, "ε2": 15}, "dip_in_reflectance": {"wavelength_nm": 600, "reflectance_percent": 46}, "interband_ε2": {"0.5 eV": 27, "0.75 eV": 22, "1 eV": 20, "1.25 eV": 17, "1.5 eV": 16, "2 eV": 15, "3 eV": 9.2, "5 eV": 2.7}, "colour_CIELAB": {"L*": 74, "a*": 0, "b*": -4, "C*": 4}, "sunlight_absorbed_by_an_opaque_piece_percent": 50, "daylight_through_a_10_nm_film_percent": 32, "width_of_hyperbolic_range_eV": 0.0, "absorption_of_a_small_sphere_in_water_um2_per_um3": {"400 to 700 nm": 18, "700 to 1350 nm": 7.7}, "mean_interband_ε2_from_800_to_2500_nm": 20}, "ground_state": {"method": "r²SCAN", "program": "dft", "energy_above_hull_meV_per_atom": 80, "magnetic_order": "none"}, "notes_on_the_results": {"notes": ["The free electrons' plasma energy is 3.01 eV (2.4 along a, 2.8 along b and 3.7 along c). The plasmon is given for light polarised along c, where the crystal conducts best. That polarisation's ε₁ first rises through zero at 1.18 eV, but with an ε₂ of 23 that is too damped to count as a plasmon. The lowest zero that is sharp, or has little loss, is the plasmon at 6.28 eV. By axis, the lowest plasmons are: 5.82 eV (a zero at 0.46 eV is too damped) along a, 7.25 eV (a zero at 0.77 eV is too damped) along b and 6.28 eV (a zero at 1.18 eV is too damped) along c.", "Up to 8 eV, the mean ε₂ of the transitions between bands has a local peak of 2.0 at 6.1 eV. For light polarised along c, the ε₂ of the transitions between bands is already over 1 at 0.3 eV, the lowest energy that is looked at, so no onset is given. A clear window, in which it stays under 1 just above the plasmon, is looked for only where the plasmon lies under 5 eV.", "At 633 nm, by axis, ε is 1.0 + 9.6i along a, 5.4 + 12i along b and −3.3 + 23i along c. Depending on the polarisation, it reflects 39% along a, 40% along b and 59% along c, a contrast of 19 points by the unrounded values.", "The absorption of a small sphere of it in water has no strong, clear peak between 0.5 and 5 eV, but rises to 142 μm² per μm³ by 5 eV. The sphere's plasmon needs ε₁ near −3.5 and a small ε₂.", "From 1.58 eV to 2.94 eV, ε₁ is negative for one polarisation and positive for another, and that is the widest of several such stretches. But to count as hyperbolic it has to be larger in size than ε₂ in both, and no such range is 0.05 eV wide. Within that stretch it comes nearest at 2.21 eV, where ε is 3.0 + 9.2i along a, 5.6 + 12i along b and −9.3 + 20i along c.", "The remaining notes are on the crystal's structure and ground state.", "Another structure of this formula, one from OQMD in space group P6_3/mmc, lies 77 meV per atom below the crystal."]}, "run_times": {"this_property": ["r²SCAN single point with independent-particle optics (4 atoms, 576 k-points, 288-point k-mesh for the optics, 79 bands, k·p interpolation between the k-points): 49 s on 4 vCPUs (AMD EPYC)."]}}